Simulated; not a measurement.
{"formula": "Pb3Bi(PO4)3", "space_group": "Cc", "property": "relaxed structure and ground state", "method": {"name": "r²SCAN+rVV10", "program": "dft", "spin_orbit_shift_from": {"band gap": "r²SCAN+rVV10+SOC", "formation energy": "r²SCAN+rVV10+SOC"}, "in_general": "The crystal is relaxed with density functional theory in a plane-wave PAW code, using r²SCAN+rVV10, with spin. That is r²SCAN, a meta-GGA functional, with the nonlocal rVV10 term for dispersion forces. DFT starts from a learned potential's guess (PET-MAD or PET-OMat) where that lies near the starting structure, and from the starting structure too where the guess goes far. A few collinear magnetic orders are tried wherever a moment survives, and the relaxation keeps the starting symmetry unless such an order lowers it. All this is at 0 K, for perfectly ordered crystals, without zero-point energy, spin–orbit coupling or a Hubbard U.", "caveats": ["The edges weren't searched for, so the gap with spin–orbit coupling may be narrower.", "The real crystal is cubic, with Pb and Bi mixed on one site. This is an ordered model of it."]}, "values": {"volume_Å3_per_atom": 14.55, "density_g_per_cm3": 6.7, "formation_energy_eV_per_atom": -2.116, "cohesive_energy_eV_per_atom": 5.1, "band_gap_eV": 4.28, "least_direct_gap_eV": 4.3, "formation_energy_with_spin_orbit_eV_per_atom": -2.032, "band_gap_with_spin_orbit_eV": 3.42, "magnetic_order": "none"}, "structure": {"cell": {"a": 10.351, "b": 14.616, "c": 8.952, "beta": 125.25}, "sites": [["Pb", "4a", 0, 0.0046, 0], ["Pb", "4a", 0.0785, 0.4311, 0.8642], ["Pb", "4a", 0.1124, 0.2524, 0.2146], ["Bi", "4a", 0.3294, 0.1702, 0.8588], ["P", "4a", 0.2502, 0.3701, 0.6117], ["P", "4a", 0.3129, 0.0618, 0.4865], ["P", "4a", 0.4451, 0.3102, 0.2301], ["O", "4a", 0.0451, 0.1249, 0.6975], ["O", "4a", 0.0779, 0.3449, 0.4499], ["O", "4a", 0.1552, 0.0768, 0.3012], ["O", "4a", 0.2549, 0.4028, 0.7774], ["O", "4a", 0.2682, 0.3342, 0.1034], ["O", "4a", 0.2873, 0.0732, 0.6407], ["O", "4a", 0.3057, 0.4463, 0.5433], ["O", "4a", 0.3523, 0.2829, 0.6625], ["O", "4a", 0.3724, 0.038, 0.0042], ["O", "4a", 0.4403, 0.1275, 0.5148], ["O", "4a", 0.4688, 0.211, 0.1889], ["O", "4a", 0.5012, 0.3199, 0.4302]], "relaxed_in": "r²SCAN+rVV10", "starting_structure": "a calculated one from the Materials Project", "before_relaxation": {"space_group": "Cc", "cell": {"a": 10.587, "b": 14.959, "c": 9.133, "beta": 125.32}, "sites": [["Pb", "4a", 0, 0.0028, 0], ["Pb", "4a", 0.0849, 0.427, 0.8633], ["Pb", "4a", 0.1113, 0.2498, 0.2033], ["Bi", "4a", 0.339, 0.1659, 0.8565], ["P", "4a", 0.2539, 0.3718, 0.611], ["P", "4a", 0.3186, 0.0629, 0.4808], ["P", "4a", 0.4476, 0.31, 0.2259], ["O", "4a", 0.0512, 0.1249, 0.7032], ["O", "4a", 0.0855, 0.3457, 0.4472], ["O", "4a", 0.168, 0.0782, 0.293], ["O", "4a", 0.2547, 0.4061, 0.771], ["O", "4a", 0.2728, 0.3321, 0.095], ["O", "4a", 0.2838, 0.076, 0.6251], ["O", "4a", 0.3099, 0.4476, 0.5456], ["O", "4a", 0.3568, 0.2863, 0.668], ["O", "4a", 0.3775, 0.0361, 0.0036], ["O", "4a", 0.448, 0.1262, 0.515], ["O", "4a", 0.4724, 0.2127, 0.1838], ["O", "4a", 0.4931, 0.3193, 0.42]]}}, "notes_on_the_results": {"notes": ["Relaxed Pb₃Bi(PO₄)₃: space group Cc, 38 atoms in the primitive cell, 14.55 Å³ per atom, 6.70 g/cm³", "Neighbours: Pb1, Pb2 and Pb3 have 6 O at 2.35 to 2.72 Å [more O from 3.23 Å]. Bi has 6 O at 2.22 to 2.52 Å. P1, P2 and P3 have 4 O at 1.53 to 1.56 Å. O1, O6 and O11 have 1 P at 1.55 to 1.56 Å, 1 Pb at 2.44 to 2.72 Å and 1 Bi at 2.24 to 2.51 Å. O2 and O9 have 1 P at 1.56 Å, 1 Bi at 2.22 to 2.23 Å (P–O–Bi 145 to 146°) and 1 Pb at 2.68 to 2.70 Å. O3, O4, O5, O7 and O10 have 1 P at 1.53 to 1.54 Å and 2 Pb at 2.37 to 2.64 Å. O8 has 1 P at 1.55 Å, 1 Pb at 2.51 Å and 1 Bi at 2.52 Å. O12 has 1 P at 1.54 Å and 2 Pb at 2.35 and 2.64 Å. The shortest Pb–Pb distance is 3.94 Å and Pb–Bi 3.98 Å.", "Formation energy: −2.116 eV per atom, from fcc Pb (space group Fm-3m), rhombohedral Bi (space group R-3m), black P (space group Cmce; measured enthalpies usually start from red P or else from white P, which lies higher) and O₂ molecules.", "Magnetism: no moments survive from a start with parallel spins.", "Band gap (r²SCAN+rVV10): 4.28 eV, indirect, from the zone-boundary point k = (1, 0, −0.5) to a point near k = (0.08, 1, −0.4). At their nearest, the two edges' k-points lie 0.13 Å⁻¹ apart. The least direct gap is 4.30 eV, at a point near k = (0.92, 0, −0.52). Here k is in the reciprocal axes of the conventional cell.", "Band gap in r²SCAN+rVV10, with spin–orbit coupling: 3.42 eV, against 4.28 eV without it. The edges weren't searched for, so the gap with it may be narrower. With it the least direct gap is 3.46 eV.", "In r²SCAN+rVV10 the coupling raises the formation energy by 0.084 eV per atom, to −2.032."]}, "run_times": {"this_calculation": ["The learned potential PET-MAD, first guess at the structure, which DFT may not use (38 atoms): 12 s on 4 vCPUs (Intel Xeon).", "r²SCAN+rVV10 single point, 3 runs (38 atoms): from 15 s (16 k-points) to 30 s (72 k-points) on 16 vCPUs (AMD EPYC), summing to 68 s.", "r²SCAN+rVV10 relaxation (38 atoms, 3×3×3 k-mesh, 6 steps): 48 s on 16 vCPUs (Intel Xeon).", "r²SCAN+rVV10 single point with band energies, 3 runs (38 atoms, 3×3×3 k-mesh): from 32 s (bands at 20 k-points) to 59 s (bands at 49 k-points) on 16 vCPUs, summing to 2.2 min.", "r²SCAN+rVV10+SOC single point with band energies (38 atoms, 16 k-points, bands at 14 k-points): 94 s on 16 vCPUs (Intel Xeon).", "Together these used 92 vCPU-minutes."]}}